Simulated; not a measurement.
{"formula": "Co2Zn2Ge", "space_group": "P-3m1", "property": "magnetic moments under pressure", "method": {"name": "r²SCAN, from cells of slightly less and more volume with the shape and atoms relaxed, at 0 K", "program": "dft", "known_error": "In our tests of r²SCAN on three strongly magnetic metals, the net moment's fall with pressure was within 12% of the measured one in two of them, but three times too small in YFe₂, and in 29 crystals whose d ln m/d ln V was 1 or more, another meta-GGA found no magnetic order in half, and typically differed by a factor of two in the rest."}, "notes": ["The remaining notes are on the crystal's structure and ground state.", "r²SCAN puts the magnetic metals Cr, Fe and Co too low in energy beside many of their compounds, so one that has been made can seem unstable, most of all where that element is among its competing phases.", "r²SCAN can give a metal moments that are too large, or that the real one lacks, and can choose the wrong order."], "caution": "The crystal's structure or ground state is in some doubt; see the notes after the results.", "structure": {"cell": {"a": 3.958, "c": 4.985}, "sites": [["Co", "2d", "1/3", "2/3", 0.1205], ["Zn", "2d", "1/3", "2/3", 0.6208], ["Ge", "1a", 0, 0, 0]], "relaxed_in": "r²SCAN", "starting_structure": "a calculated one from the Alexandria database"}, "values": {"log_moment_slope_with_log_volume": 4.53, "hydrostatic_bulk_modulus_GPa": 111}, "ground_state": {"method": "r²SCAN", "program": "dft", "energy_above_hull_meV_per_atom": 120, "magnetic_order": "antiferromagnetic"}, "notes_on_the_results": {"notes": ["With 0.5% less and more volume (steps of 0.005 in ln V), and the shape and atoms relaxed, in the same magnetic order, the pressure changes by +0.548 and −0.559 GPa, which is a bulk modulus of 111 GPa. Each 1% of volume changes a by 0.33% and c by 0.34%.", "The integral of the spin density's size, which is 0.50 μB per atom, changes by −2.43% when squeezed and by +2.10% when stretched, so d ln m/d ln V is 4.53.", "The usual steps of 2%, with a looser tolerance on the forces, were set aside, since their pressures changed unevenly and their spin densities changed unevenly. That may be the crystal's own response, in which case these results hold only for small changes of volume, or it may be numerical, as where a run ends in a higher electronic state.", "The three cells that give the values were all relaxed in the DFT code. The run times, inputs and messages also cover those of the larger steps.", "The remaining notes are on the crystal's structure and ground state.", "In its magnetic order, a distortion strains the crystal by up to 1.7% and shifts atoms by up to 0.03 Å, which is averaged out in the structure that is given."]}, "run_times": {"this_property": ["r²SCAN relaxation in a fixed cell, 9 runs (10 atoms, 630 k-points, spin-polarised): from 23 s (2 steps) to 54 s (4 steps) on 16 vCPUs, summing to 5.3 min.", "r²SCAN relaxation in a fixed cell, 5 runs (10 atoms, 630 k-points, spin-polarised): from 41 s (2 steps) to 2.5 min (3 steps) on 16 vCPUs (Intel Xeon), summing to 6.3 min.", "Together these used 3.1 vCPU-hours."]}}